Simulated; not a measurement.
{"material": "Pd(001) on MgO(110) (rock salt structure)", "family": "metal films on oxides and halides", "design": {"metal": "Pd(001)", "substrate": "MgO(110)"}, "interface": "Pd(001) on MgO(110) (rock salt structure)", "metal_structure": "fcc", "model": "A clean film on a clean face, at 0 K. It is strained to a common cell with at least six of its atoms to a layer, and never to a smaller one or a multiple of that, even where the two lattices match, so it usually meets the face at many different sites. The work of adhesion is the work to part them, or twice the metal's surface energy if that is less. The contact angle follows from it by the Young–Dupré equation.", "method": "r²SCAN+rVV10 with PAW at 450 eV, in the DFT code. The learned potential PET-MAD searched for the face's reconstruction and the film's placing, and DFT relaxed the lowest that it found, with the ceramic's lower half held and the film's outer layers rigid. There is no dipole correction. Each material's crystal and surface energy, and an insulator's band edges, were calculated once beforehand, and aren't among this design's timed runs.", "check_against_measurements": {"summary": "The work of adhesion was compared with published wetting, mostly read at second hand (Harding 1970, Ogino 1973, Li 1992, Gladkikh 2015, and others). Nearly all is of liquid drops, whose works were divided by 0.78, the median ratio of the liquids' measured tensions to the calculated surface energies. On 46 pairs, changes were 0.73 J/m² off, against 0.84 for predicting none, but changes of substrate alone were no better than predicting none, and Fe, Co and Ni on silica came out about 1 J/m² too low. So the least change is supported only for a change of metal. A single contact angle, fitted to all pairs, does better, at 0.60. Pairs that reacted in the laboratory were left out, though some are allowed here, such as Ti on MgO. The angle was not scored, and the height and the barrier are unchecked. Three pairs that were found later, on Y₂O₃ and BaTiO₃, were missed by 0.4 to 0.6 J/m², and leave those figures nearly as they are. Only 16 of the listed crystals were compared, so the rest are unchecked, as are films of Sb, Bi and compounds.", "properties": {"work of adhesion": {"bar": "missed, with an error in a change of 0.73 J/m² where at most 0.45 was allowed, and 73% of signs right where 80% were needed", "least_change_taken_as_resolved": "0.8 J/m²"}}, "failed": {"a work of adhesion's change between two substrates": "an error in a change of 0.68 J/m², against a bar of 0.45 and 0.60 for predicting no change"}}, "work_of_adhesion_J_per_m2": 1.89, "work_to_part_J_per_m2": 1.89, "work_to_part_before_sides_relax_J_per_m2": 2.08, "work_to_part_by_PET_MAD_J_per_m2": 1.45, "contact_angle_degrees": 96, "metal_surface_energy_J_per_m2": 2.1, "ceramic_surface_energy_mean_of_both_faces_J_per_m2": 2.67, "first_layer_above_highest_ceramic_atom_angstrom": 2.15, "first_layer_to_nearest_ceramic_atom": {"Pd–O": {"least_angstrom": 2.13, "mean_angstrom": 2.62}, "Pd–Mg": {"least_angstrom": 2.52, "mean_angstrom": 2.68}}, "area_angstrom2": 74.7, "film_principal_strains": [0.0227, -0.0358], "angle_as_laid_between_film_shortest_in_plane_bond_and_face_shortest_repeat_degrees": 27.9, "k_mesh": [4, 2, 1], "electron_barrier_with_HSE06_edges_eV": 3.62, "ceramic_HSE06_gap_on_its_mesh_eV": 6.61, "barrier_range_over_the_middle_atoms_eV": 0.28, "barrier_definition": "The bulk's HSE06 conduction edge, lined up on the electrostatic potential at the slab's middle atoms, less the slab's r²SCAN+rVV10 Fermi level. The range is the span of those atoms' line-ups. That span is between single sites of a thin, relaxed slab, and isn't the mean's error. In 101 test designs the innermost atoms alone moved the mean by at most about 0.25 eV.", "bulk_HSE06_and_r2SCAN_edges_seconds_on_16_CPUs": 3, "structure_relaxed_by_PET_MAD": {"cell_angstrom": [[5.933, 0.0, 0.0], [0.0, 12.586, 0.0], [0.0, 0.0, 26.532]], "elements": ["O", "O", "O", "O", "O", "O", "Mg", "Mg", "Mg", "Mg", "Mg", "Mg", "O", "O", "O", "O", "O", "O", "Mg", "Mg", "Mg", "Mg", "Mg", "Mg", "O", "O", "O", "O", "O", "O", "Mg", "Mg", "Mg", "Mg", "Mg", "Mg", "O", "O", "O", "O", "O", "O", "Mg", "Mg", "Mg", "Mg", "Mg", "Mg", "O", "O", "O", "O", "O", "O", "Mg", "Mg", "Mg", "Mg", "Mg", "Mg", "O", "O", "O", "O", "O", "O", "Mg", "Mg", "Mg", "Mg", "Mg", "Mg", "Pd", "Pd", "Pd", "Pd", "Pd", "Pd", "Pd", "Pd", "Pd", "Pd", "Pd", "Pd", "Pd", "Pd", "Pd", "Pd", "Pd", "Pd", "Pd", "Pd", "Pd", "Pd", "Pd", "Pd", "Pd", "Pd", "Pd", "Pd", "Pd", "Pd", "Pd", "Pd", "Pd", "Pd", "Pd", "Pd", "Pd", "Pd", "Pd", "Pd"], "positions_angstrom": [[5.93, 2.1, 5.5], [5.93, 6.295, 5.5], [5.93, 10.49, 5.5], [2.964, 2.1, 5.5], [2.964, 6.295, 5.5], [2.964, 10.49, 5.5], [5.93, 12.585, 5.569], [5.93, 4.195, 5.569], [5.93, 8.39, 5.569], [2.964, 12.585, 5.569], [2.964, 4.195, 5.569], [2.964, 8.39, 5.569], [1.481, 0.0, 6.916], [1.481, 4.196, 6.916], [1.481, 8.391, 6.916], [4.448, 0.0, 6.916], [4.448, 4.196, 6.916], [4.448, 8.391, 6.916], [1.482, 2.097, 6.87], [1.482, 6.293, 6.87], [1.482, 10.488, 6.87], [4.449, 2.097, 6.87], [4.449, 6.293, 6.87], [4.449, 10.488, 6.87], [0.0, 2.098, 8.44], [0.0, 6.293, 8.44], [0.0, 10.488, 8.44], [2.966, 2.098, 8.44], [2.966, 6.293, 8.44], [2.966, 10.488, 8.44], [0.0, 0.0, 8.44], [0.0, 4.195, 8.44], [0.0, 8.39, 8.44], [2.966, 0.0, 8.44], [2.966, 4.195, 8.44], [2.966, 8.39, 8.44], [1.474, 0.005, 9.903], [1.489, 4.193, 9.906], [1.484, 8.391, 9.865], [4.441, 0.005, 9.898], [4.456, 4.192, 9.902], [4.451, 8.392, 9.884], [1.481, 2.099, 9.914], [1.493, 6.296, 9.892], [1.476, 10.484, 9.888], [4.447, 2.098, 9.907], [4.46, 6.294, 9.894], [4.442, 10.486, 9.888], [5.919, 2.1, 11.435], [5.964, 6.296, 11.392], [5.905, 10.487, 11.386], [2.963, 2.095, 11.434], [3.001, 6.3, 11.394], [2.937, 10.49, 11.384], [5.895, 12.575, 11.437], [5.948, 4.208, 11.452], [5.952, 8.391, 11.42], [2.935, 12.575, 11.446], [2.996, 4.209, 11.444], [2.967, 8.391, 11.419], [1.424, -0.011, 12.805], [1.522, 4.205, 12.804], [1.498, 8.393, 12.757], [4.405, -0.06, 12.808], [4.474, 4.253, 12.817], [4.466, 8.403, 12.805], [1.47, 2.096, 12.878], [1.548, 6.344, 12.803], [1.425, 10.44, 12.79], [4.435, 2.089, 12.857], [4.517, 6.384, 12.812], [4.391, 10.418, 12.788], [6.522, 6.585, 15.184], [4.407, 4.809, 14.903], [7.72, 4.175, 14.903], [5.521, 9.172, 14.99], [9.128, 7.571, 15.016], [6.972, 12.593, 14.899], [4.331, 11.955, 14.903], [8.146, 10.162, 15.204], [5.69, 15.047, 15.167], [9.017, 14.309, 15.16], [8.517, 5.815, 17.018], [6.137, 4.595, 17.088], [3.772, 3.364, 17.124], [7.331, 8.371, 17.084], [4.889, 7.112, 17.124], [8.557, 12.146, 17.087], [6.159, 10.926, 17.008], [3.855, 9.622, 17.13], [7.348, 14.661, 17.171], [4.986, 13.387, 17.119], [6.748, 6.483, 19.086], [4.375, 5.225, 19.086], [7.934, 3.966, 19.086], [5.561, 9.0, 19.086], [9.121, 7.742, 19.086], [6.748, 12.776, 19.086], [4.375, 11.517, 19.086], [7.934, 10.259, 19.086], [5.561, 15.293, 19.086], [9.121, 14.034, 19.086], [8.528, 5.854, 21.032], [6.155, 4.595, 21.032], [3.781, 3.337, 21.032], [7.341, 8.371, 21.032], [4.968, 7.112, 21.032], [8.528, 12.147, 21.032], [6.155, 10.888, 21.032], [3.781, 9.63, 21.032], [7.341, 14.664, 21.032], [4.968, 13.405, 21.032]]}, "structure_relaxed_by_DFT": {"cell_angstrom": [[5.933, 0.0, 0.0], [0.0, 12.586, 0.0], [0.0, 0.0, 26.532]], "elements": ["O", "O", "O", "O", "O", "O", "Mg", "Mg", "Mg", "Mg", "Mg", "Mg", "O", "O", "O", "O", "O", "O", "Mg", "Mg", "Mg", "Mg", "Mg", "Mg", "O", "O", "O", "O", "O", "O", "Mg", "Mg", "Mg", "Mg", "Mg", "Mg", "O", "O", "O", "O", "O", "O", "Mg", "Mg", "Mg", "Mg", "Mg", "Mg", "O", "O", "O", "O", "O", "O", "Mg", "Mg", "Mg", "Mg", "Mg", "Mg", "O", "O", "O", "O", "O", "O", "Mg", "Mg", "Mg", "Mg", "Mg", "Mg", "Pd", "Pd", "Pd", "Pd", "Pd", "Pd", "Pd", "Pd", "Pd", "Pd", "Pd", "Pd", "Pd", "Pd", "Pd", "Pd", "Pd", "Pd", "Pd", "Pd", "Pd", "Pd", "Pd", "Pd", "Pd", "Pd", "Pd", "Pd", "Pd", "Pd", "Pd", "Pd", "Pd", "Pd", "Pd", "Pd", "Pd", "Pd", "Pd", "Pd"], "positions_angstrom": [[5.93, 2.1, 5.5], [5.93, 6.295, 5.5], [5.93, 10.49, 5.5], [2.964, 2.1, 5.5], [2.964, 6.295, 5.5], [2.964, 10.49, 5.5], [5.93, 12.585, 5.569], [5.93, 4.195, 5.569], [5.93, 8.39, 5.569], [2.964, 12.585, 5.569], [2.964, 4.195, 5.569], [2.964, 8.39, 5.569], [1.481, 0.0, 6.916], [1.481, 4.196, 6.916], [1.481, 8.391, 6.916], [4.448, 0.0, 6.916], [4.448, 4.196, 6.916], [4.448, 8.391, 6.916], [1.482, 2.097, 6.87], [1.482, 6.293, 6.87], [1.482, 10.488, 6.87], [4.449, 2.097, 6.87], [4.449, 6.293, 6.87], [4.449, 10.488, 6.87], [0.0, 2.098, 8.44], [0.0, 6.293, 8.44], [0.0, 10.488, 8.44], [2.966, 2.098, 8.44], [2.966, 6.293, 8.44], [2.966, 10.488, 8.44], [0.0, 0.0, 8.44], [0.0, 4.195, 8.44], [0.0, 8.39, 8.44], [2.966, 0.0, 8.44], [2.966, 4.195, 8.44], [2.966, 8.39, 8.44], [1.475, 0.004, 9.91], [1.491, 4.192, 9.913], [1.487, 8.39, 9.877], [4.442, 0.004, 9.908], [4.457, 4.191, 9.912], [4.454, 8.39, 9.897], [1.482, 2.099, 9.9], [1.493, 6.29, 9.877], [1.478, 10.49, 9.873], [4.448, 2.098, 9.895], [4.46, 6.29, 9.877], [4.445, 10.49, 9.871], [5.919, 2.1, 11.435], [5.968, 6.299, 11.388], [5.913, 10.478, 11.378], [2.968, 2.092, 11.433], [3.004, 6.304, 11.388], [2.944, 10.483, 11.378], [5.895, 12.577, 11.426], [5.948, 4.204, 11.45], [5.96, 8.388, 11.399], [2.943, 12.577, 11.442], [3.001, 4.204, 11.434], [2.97, 8.391, 11.397], [1.425, -0.019, 12.792], [1.529, 4.208, 12.792], [1.51, 8.39, 12.756], [4.412, -0.069, 12.825], [4.475, 4.257, 12.834], [4.476, 8.403, 12.813], [1.474, 2.093, 12.845], [1.543, 6.325, 12.777], [1.442, 10.455, 12.763], [4.438, 2.084, 12.839], [4.512, 6.376, 12.768], [4.409, 10.424, 12.743], [6.627, 6.476, 15.174], [4.364, 5.019, 14.913], [7.828, 4.02, 14.879], [5.586, 9.025, 14.885], [9.034, 7.698, 14.901], [6.855, 12.741, 14.867], [4.36, 11.727, 14.923], [8.008, 10.262, 15.195], [5.607, 15.198, 15.131], [9.084, 14.146, 15.125], [8.528, 5.831, 16.966], [6.131, 4.59, 17.028], [3.731, 3.366, 17.021], [7.314, 8.372, 17.001], [4.878, 7.123, 16.982], [8.53, 12.159, 17.027], [6.119, 10.916, 16.963], [3.834, 9.623, 16.989], [7.336, 14.666, 17.042], [5.001, 13.39, 17.018], [6.735, 6.486, 18.972], [4.362, 5.228, 18.972], [7.921, 3.969, 18.972], [5.548, 9.003, 18.972], [9.108, 7.745, 18.972], [6.735, 12.779, 18.972], [4.362, 11.52, 18.972], [7.921, 10.262, 18.972], [5.548, 15.296, 18.972], [9.108, 14.037, 18.972], [8.515, 5.857, 20.918], [6.141, 4.598, 20.918], [3.768, 3.34, 20.918], [7.328, 8.374, 20.918], [4.955, 7.115, 20.918], [8.515, 12.15, 20.918], [6.141, 10.891, 20.918], [3.768, 9.632, 20.918], [7.328, 14.667, 20.918], [4.955, 13.408, 20.918]]}, "run_times": ["search of a film's placings with PET-MAD (112 atoms): 53 s on 16 vCPUs (Intel Xeon).", "r²SCAN+rVV10 relaxation of a slab, 5 runs (40 to 112 atoms): 20 to 272 s each on 16 vCPUs (AMD EPYC).", "r²SCAN+rVV10 levels of a slab (112 atoms): 63 s on 16 vCPUs (Intel Xeon)."]}